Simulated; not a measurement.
{"formula": "LaFe2SiC", "space_group": "Cmcm", "property": "electric field gradients and quadrupole couplings", "method": {"name": "r²SCAN", "program": "dft", "known_error": "In our tests on 74 crystals, none a known magnet or with a U, 83 quadrupole couplings lay typically 10% from the measured ones, but small ones can be far off, and in four salts with nearly degenerate d orbitals Fe's Mössbauer splittings were mostly 1.6 to 3 times too large."}, "notes": ["The gradients are for atoms at rest. Vzz is the tensor's principal value of largest size. A coupling is the size of eQVzz/h, for the isotope's tabulated quadrupole moment Q (Stone, IAEA, INDC(NDS)-0833, 2021).", "The gradients are those of the magnetic state, whose order, uneven filling of the orbitals or slight distortion can give a site a gradient or an asymmetry that the structure's symmetry forbids. Where it makes a site's atoms differ, the largest is given. An NQR line leaves out the hyperfine field of that order, which would split it.", "The remaining notes are on the crystal's structure and ground state.", "r²SCAN puts the magnetic metals Cr, Fe and Co too low in energy beside many of their compounds, so one that has been made can seem unstable, most of all where that element is among its competing phases.", "r²SCAN can give a metal moments that are too large, or that the real one lacks, and can choose the wrong order."], "caution": "Some of these results are doubtful; see the notes after them.", "structure": {"cell": {"a": 3.931, "b": 10.832, "c": 7.089}, "sites": [["La", "4c", 0, 0.4552, 0.25], ["Fe", "8f", 0, 0.1682, 0.0613], ["Si", "4c", 0, 0.7337, 0.25], ["C", "4a", 0, 0, 0]], "relaxed_in": "r²SCAN", "starting_structure": "a calculated one from the Alexandria database"}, "values": {"sites": {"La": {"Vzz_1e21_V_per_m2": -8.42, "asymmetry": 0.65, "Vzz_axis": "along a", "isotope": "139La", "quadrupole_coupling_size_MHz": 42.0, "highest_NQR_line_MHz": 8.58}, "Fe": {"Vzz_1e21_V_per_m2": -4.17, "asymmetry": 0.98}, "Si": {"Vzz_1e21_V_per_m2": 2.17, "asymmetry": 0.09}, "C": {"Vzz_1e21_V_per_m2": -2.05, "asymmetry": 0.49}}}, "ground_state": {"method": "r²SCAN", "program": "dft", "energy_above_hull_meV_per_atom": 82, "magnetic_order": "antiferromagnetic"}, "notes_on_the_results": {"notes": ["At Fe, Si and C, a coarser mesh of k-points may change the gradient by up to a quarter, or by 0.04 × 10²¹ V/m² where it is small.", "Where the asymmetry is near 1, Vzz's sign and axis say little.", "The remaining notes are on the crystal's structure and ground state.", "Another structure of this formula, one built by analogy with a form of SmFe₂SiC, in space group Cmcm too, with much the same sites, lies 8 meV per atom below the crystal."]}, "run_times": {"this_property": ["r²SCAN single point with electric field gradients, 2 runs (20 atoms, spin-polarised): 35 s (270 k-points) and 51 s (640 k-points) on 16 vCPUs (AMD EPYC)."]}}